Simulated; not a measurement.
{"formula": "Cs2NaUCl6", "space_group": "Fm-3m", "property": "band gap", "method": {"name": "HSE06, without phonons or spin–orbit coupling", "program": "dft", "known_error": "We have no test on such magnets, and in our tests on four magnetic dioxides of actinides HSE06 missed the measured gap by 0.3 eV on average."}, "notes": ["The least direct gap is taken within one spin.", "Spin–orbit coupling, which is left out, splits a partly filled f shell, and may change this gap markedly.", "The remaining notes are on the crystal's structure and ground state.", "The ground state's moments on uranium are the spins alone, without the orbital moments that spin–orbit coupling brings. The real moments on uranium, and their order, may be quite different, or they may vanish.", "r²SCAN+U can choose the wrong magnetic order, or give one to a crystal that really has none."], "caution": "The crystal's structure or ground state is in some doubt; see the notes after the results.", "structure": {"cell": {"a": 10.972}, "sites": [["Cs", "8c", 0.25, 0.25, 0.25], ["Na", "4a", 0, 0, 0], ["U", "4b", 0.5, 0.5, 0.5], ["Cl", "24e", 0.2495, 0, 0]], "relaxed_in": "r²SCAN+U (U = 1 eV on uranium)", "starting_structure": "a calculated one from the Materials Project"}, "values": {"band_gap_eV": 3.05, "gap_type": "indirect", "valence_top_at": "L", "conduction_bottom_at": "Γ", "least_direct_gap_eV": 3.08, "least_direct_gap_at": "Γ", "band_gap_with_spin_orbit_eV": null, "sizes_of_the_largest_moments_within_atomic_spheres_μB": {"U": 2.71}}, "ground_state": {"method": "r²SCAN+U", "program": "dft", "energy_above_hull_meV_per_atom": 0, "band_gap_eV": 2.52, "band_gap_with_spin_orbit_eV": 2.2, "magnetic_order": "ferromagnetic", "kind_of_order_is_decided_in_this_method": false}, "notes_on_the_results": {"notes": ["Both edges belong to the majority spin.", "HSE06 with spin–orbit coupling isn't set up here for magnets. The change that the coupling makes in r²SCAN+U would leave a gap of 2.73 eV, but what it does to this partly filled shell there needn't hold in HSE06.", "The remaining notes are on the crystal's structure and ground state.", "The magnetic order is undecided, since the lowest states are too close to rank with confidence. The spins lie 7.8 Å or more apart and hardly couple, so they would be paramagnetic at all but the lowest temperatures.", "The gap depends on the order: in r²SCAN+U and on the same k-points, another state, with opposed spins and no net moment, has a gap that is 0.11 eV wider."]}, "run_times": {"this_property": ["HSE06 single point with band energies, 2 runs (10 atoms, 3×3×3 k-mesh, bands at 3 k-points, spin-polarised): 77 s to 1.7 min each on 16 vCPUs (AMD EPYC).", "PBEsol+U single point, 3 runs (10 atoms, 2×2×2 k-mesh, spin-polarised): 5 to 12 s each on 4 vCPUs (AMD EPYC), summing to 24 s.", "PBEsol+U search for the lowest filling of the orbitals (10 atoms, 2×2×2 k-mesh, spin-polarised, light settings): 53 s on 4 vCPUs (AMD EPYC).", "Together these used 53 vCPU-minutes."]}}